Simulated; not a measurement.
{"formula": "Sr3MgIrO6", "space_group": "R-3c", "property": "surface energy and work function", "of": {"face": "(1 1 -2 0)", "termination": "2 Sr, with 2 O at 0.20 Å beneath it as cut"}, "method": {"name": "r²SCAN on a slab", "program": "dft", "known_error": "In our r²SCAN tests on four faces of Fe and Ni, work functions were 0.25 to 1.0 eV too low, and Fe's mean surface energy matched measurement; other magnets' are untested."}, "notes": ["The slab was started in the crystal's magnetic order, and no other was tried at the face.", "The surface stress is rough: in our test on one face of a metal, it went from 0.8 to 1.9 N/m with the mesh and the thickness.", "The moments are sizes, for each element's outermost atoms, however deep those lie. Each is within a sphere whose radius is about 0.4 of its atom's shortest bond, so a change in that bond at the face changes the value by that alone.", "The cut breaks 25.9 Sr–O (2.46 to 2.74 Å) bonds per nm², for the two new faces together.", "The slab is bare and stoichiometric. A learned potential (PET-OMat) chose its cut and starting positions, from which r²SCAN relaxed it. A reconstruction may have been missed, and no other thickness was tried.", "The values leave out spin–orbit coupling.", "The remaining notes are on the crystal's structure and ground state.", "The ground state's two gaps alone don't show whether spin–orbit coupling has inverted the bands.", "The magnetic orders were compared without spin–orbit coupling, which is strong on Ir, and can change which is lowest.", "r²SCAN can choose the wrong magnetic order, or give one to a crystal that really has none."], "caution": "Some of these results are doubtful; see the notes after them.", "values": {"surface_energy_J_per_m2": 1.05, "work_function_eV": null, "tensile_surface_stress_averaged_over_directions_N_per_m": 1.2, "outer_atoms_move_out_from_slab_middle_A": {"Sr": -0.21}, "moment_within_spheres_of_topmost_atoms_μB": {"Ir": 0.46}, "their_moment_within_spheres_in_the_crystal_μB": {"Ir": 0.47}}, "structure": {"cell": {"a": 9.643, "c": 11.096}, "sites": [["Sr", "18e", 0.3649, 0, 0.25], ["Mg", "6a", 0, 0, 0.25], ["Ir", "6b", 0, 0, 0], ["O", "36f", 0.0205, 0.1718, 0.3847]], "relaxed_in": "r²SCAN", "starting_structure": "a calculated one from the Materials Project", "slab": {"atoms": 66, "thickness_A": 14.5, "surface_cell": {"a": 6.65, "b": 9.3, "gamma": 93.5}}}, "ground_state": {"method": "r²SCAN", "program": "dft", "energy_above_hull_meV_per_atom": 0, "magnetic_order": "ferromagnetic", "kind_of_order_is_decided_in_this_method": false}, "notes_on_the_results": {"notes": ["The crystal has next to no gap, but the slab has one of 0.21 eV, and its Fermi level is taken at the middle of that. So its levels are unreliable, and aren't given as values.", "The remaining notes are on the crystal's structure and ground state.", "The magnetic order is undecided, since the lowest states are too close to rank with confidence.", "A distortion to a lower symmetry strains the crystal by up to 1.1% and shifts atoms by up to 0.05 Å, which is averaged out in the structure that is given.", "Without a U, the gap in r²SCAN of a compound with moments on an open d shell can be several times too narrow."]}, "run_times": {"this_property": ["The learned potential PET-OMat, first guess at the structure, which DFT may not use (22 atoms): 7 s on 4 vCPUs (AMD EPYC).", "The learned potential PET-OMat, screening and relaxations of candidate slabs, 4 runs: from 64 s (at most 96 atoms, 1 face) to 7.2 min (at most 96 atoms, 10 faces) on 16 vCPUs, summing to 14 min.", "r²SCAN relaxation in a fixed cell, 3 runs (spin-polarised, cell with vacuum): from 5.2 min (44 atoms, 36 k-points, 7 steps) to 15 min (66 atoms, 24 k-points, 12 steps) on 16 vCPUs (AMD EPYC), summing to 27 min.", "r²SCAN single point, 6 runs (spin-polarised): from 97 s (22 atoms, 810 k-points) to 9.8 min (66 atoms, 54 k-points, cell with vacuum) on 16 vCPUs (AMD EPYC), summing to 26 min.", "r²SCAN single point with band energies, 3 runs (spin-polarised, cell with vacuum): from 4.6 min to 13 min (both of those: 66 atoms, 54 k-points, bands at 17 k-points) on 16 vCPUs (AMD EPYC), summing to 25 min.", "Together these used 25 vCPU-hours.", "These runs were for 3 cuts of its faces together."]}}